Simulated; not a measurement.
{"formula": "Sr3MgAl", "space_group": "Cmcm", "property": "orbital make-up of the electronic states", "method": {"name": "r²SCAN, with Löwdin's projections of the states", "program": "our DFT code", "known_error": "In our tests on 61 crystals, our DFT code and VASP agreed within 0.05 eV on a centre and 1 point on a share nine times in ten, but another choice of orbitals often changes a share by 10 to 60% of itself, and typically moves a centre by 0.1 eV, or by 0.3 for an early metal's d and 0.7 for a metal's p."}, "notes": ["Our DFT code projects the states on free atoms' orbitals, made orthogonal by Löwdin's method, and our own script averages over energy, so counts and shares are approximate.", "A shell's centre is the mean energy of the middle 80% of its filled states, over all its element's atoms, and its marks are the means around their 10% and 90% points. Its count includes its share of the bonds, so a formally empty shell has one too.", "Energies are from the Fermi level, and states are counted down to −17 eV. A shell may have gaps between its marks, so its centre is a mean and needn't be a level. Weight in a distant band can pull a mark far out, and the centre too.", "Densities of states are of both spins, and are converged to about 5%, except beside narrow peaks and in dips. Those at the Fermi level are averaged over about 0.1 eV, so beside a steep edge they take in its tail.", "The rest of the states lies in shells that aren't named, such as most elements' outer s, or in no orbital, as between the atoms. Most metals' empty p shells aren't projected on, so their neighbours' counts and shares take in part of that weight.", "The empty d shell of Sr is projected on for the shares, and not for the counts.", "The d shell of Sr is wide enough to take in part of the neighbours' states, so its weight at the Fermi level can be too high."], "structure": {"cell": {"a": 5.788, "b": 22.522, "c": 5.786}, "sites": [["Sr", "4c", 0, 0.0742, 0.25], ["Sr", "4c", 0, 0.2497, 0.25], ["Sr", "4c", 0, 0.4257, 0.25], ["Mg", "4c", 0, 0.6627, 0.25], ["Al", "4c", 0, 0.8386, 0.25]], "relaxed_in": "r²SCAN", "starting_structure": "a calculated one from the Alexandria database"}, "values": {"filled_shells": {"Al 3p": {"electrons_per_atom": 3.4, "centre_eV": -0.92, "lower_mark_eV": -2.5, "upper_mark_eV": -0.2}}, "states_at_the_fermi_level_per_eV_per_atom": 0.69, "mean_states_per_eV_per_atom_in_ranges_from_the_fermi_level": {"−1.5 to 0 eV": 0.77, "−0.3 to 0 eV": 0.79, "0 to 0.3 eV": 0.49, "0 to 1.5 eV": 0.72}, "shares_at_the_fermi_level_percent": {"Sr 4d": 54, "Al 3p": 27, "the rest": 18}, "states_at_the_fermi_level_per_eV_per_atom_of_its_element": {"Sr 4d": 0.62, "Al 3p": 0.94}}, "ground_state": {"method": "r²SCAN", "program": "our DFT code", "energy_above_hull_meV_per_atom": 60, "magnetic_order": "none"}, "notes_on_the_results": {"notes": ["Within 1.5 eV of the Fermi level the density of states, per eV and atom and averaged over about 0.1 eV, is highest (1.15) at −0.60 eV. It stays above half of that from −1.13 to +0.08 eV. Within 1.5 eV of the Fermi level it is lowest (0.42) at +0.25 eV."]}, "run_times": {"this_property": ["Our DFT code, r²SCAN single point with density of states, 2 runs (10 atoms, 294 k-points, 12×12×12 k-mesh for the density of states): 50 to 51 s each on 16 vCPUs (AMD EPYC).", "Of these, the runs added for the analysis of the shells (methods run: r²SCAN) used 13 vCPU-minutes.", "Of these, the runs added for the analysis of the Fermi level (methods run: r²SCAN) used 14 vCPU-minutes.", "A calculation may also rest on runs that weren't added for it."]}}